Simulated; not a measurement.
{"formula": "Sc2Zr3Ni2", "space_group": "C2/m", "property": "Bader charges", "method": {"name": "r²SCAN, with Bader's analysis of the density", "program": "our DFT code", "known_error": "In our tests on over 100 crystals, our DFT code's and VASP's mean charges of an element differed by 0.01 e in the median, and by about 0.3 e at most, in perchlorates, where our DFT code's match a calculation with all the electrons."}, "notes": ["Sites are numbered by element in the order of the structure's list, and are given only where an element's atoms differ by 0.05 e or more.", "A Bader charge is not an oxidation state: in a salt it's usually smaller, and in an alloy it also counts how the atoms share the space.", "Our own script averages the atoms' charges, and gives any maximum of the density on a bond between two like atoms of a non-metal or metalloid to those atoms.", "Electrons between the atoms, as in an electride, count as an atom's unless the density has a maximum there."], "structure": {"cell": {"a": 11.09, "b": 3.299, "c": 8.179, "beta": 112.37}, "sites": [["Sc", "4i", 0.3433, 0, 0.1939], ["Zr", "2a", 0, 0, 0], ["Zr", "4i", 0.115, 0, 0.4383], ["Ni", "4i", 0.3408, 0, 0.7812]], "relaxed_in": "r²SCAN", "starting_structure": "a calculated one from the Alexandria database"}, "values": {"mean_charges_e": {"Sc": 1.33, "Zr": 0.5, "Ni": -2.08}, "charges_of_unlike_sites_e": {"Zr1": 0.68, "Zr2": 0.41}, "mean_basin_volumes_Å3": {"Sc": 13.3, "Zr": 21.4, "Ni": 23.7}}, "ground_state": {"method": "r²SCAN", "program": "our DFT code", "energy_above_hull_meV_per_atom": 66, "magnetic_order": "none"}, "run_times": {"this_property": ["Our DFT code, r²SCAN single point with Bader charges (7 atoms, 735 k-points): 13 s on 16 vCPUs (AMD EPYC)."]}}